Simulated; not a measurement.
{"title": "The residual resistivity of CoSi (B20) with C between the sites, 6.2 for each 100 of all its sites", "composition, at.%": {"Co": 47.1, "Si": 47.1, "C": 5.9}, "the perfect crystal": "CoSi (B20), P2_13 (198)", "series": ["The residual resistivity of CoSi (B20) with C between the sites", "The residual resistivity of CoSi (B20) with defects, about 6 for each 100 of all the crystal's sites", "The residual resistivity of conductors with C between the sites, about 6 for each 100 of all the crystal's sites"], "method": "The Kubo–Greenwood formula, summed by our own script on the levels and velocities of plane-wave PAW DFT in VASP 6.6.1, in PBEsol, r²SCAN and LDA, all on structures that PBEsol relaxed at 520 eV on 2×2×2 k-points. Each method has one self-consistent run on each cell, on 8 other inequivalent k-points, at 400 eV, with a Gaussian smearing of 0.1 eV and the PBE PAW datasets C, Si and Co. The moments are collinear and began parallel, but were free to turn over, and no other magnetic order was tried. Each spin's resistivity is fitted alone, and the two are combined in parallel, as if no spin flipped. PBEsol comes first, since r²SCAN tends to overestimate metals' moments. Since weak moments are easily lost, each run's charge first settled without spin, and moments of 0.8 μB on each Co then had 20 steps of plain mixing, before Pulay's. The atoms' relaxation lacked that care, and may have had smaller moments or none. The perfect crystal was run without spin. A periodic cell conducts perfectly by itself, so each one's conductivity, as a mean over directions, was summed with an added scattering rate η of 0.1 to 0.5 eV (a Lorentzian's half width), and fitted to 1/(ρ + aη) + cη. The result is the cells' mean ρ, and the extrapolation is our own. The atoms are at rest, so it leaves out phonons, as well as grain boundaries, surfaces, spin–orbit coupling and localisation beyond the cell.", "structures found by": "Three supercells of different shapes each had 96 Co and 96 Si sites. In each, 12 C atoms were put at random, but at least 2.45 Å apart, on images of one place. That place is the lowest that the learned potential PET-MAD found for a lone one, by relaxing it from 8 holes and points between neighbours. Each cell was shaken and relaxed on PET-MAD, and PBEsol then relaxed its atoms and its cell. The disorder is frozen in, and wasn't annealed. We didn't calculate whether the crystal would hold so much, or would hold it in this form, so a real film may instead have other defects, clusters or a second phase.", "our tests": "We compared about 680 of our results with about 3 defects for each 100 sites, in PBEsol, with the dilute limit by another method and program, which they needn't match exactly. In hosts with ample carriers, about 530 defects with no spin gave a median of 0.99 times that limit, with four fifths between 0.78 and 1.22 times, and all between 0.3 and 2.5. Another 70 weak scatterers, whose limit is under 5 µΩ·cm, gave 0.8 to 2.3 times, and 34 that were run with spin 0.2 to 1.9. In semimetals and other hosts with few carriers, 46 gave 0.1 to 3.3 times. That leaves out the cases that we call unresolved and ten whose guests lay in another place, and no larger amount was compared. The functionals share these errors, so their spread is no bound on them.", "lab check": "This method narrowly passed its lab check on crystals. r²SCAN (or PBEsol, for three with moments) was off by a factor of 1.32 on average, where our limit for passing is 1.35, against the measured residual resistivities of 21 crystals with 2 to 26% of vacancies or solutes. It gave 0.6 to 1.3 times the measured value, but 3.5 times for one nitride whose perfect crystal is unstable. It put in the right order all ten pairs that differ only in amount, and whose measured values differ by over 20%. None had interstitials or exchanged atoms, and none was of NiAl, TiN, Ru, Mo, Rh or Ir.", "doubts": ["Its moments began parallel, and its electrons' spins never flip. Unaligned moments or spin–orbit coupling could raise the value. r²SCAN tends to overestimate metals' moments.", "Some of these results are doubtful; see the notes after them."], "results": {"PBEsol": {"the residual resistivity, in µΩ·cm": 368, "the same from each cell alone, µΩ·cm": [329, 319, 455], "the same from η of 0.2 to 0.6 eV, µΩ·cm": 361, "the same for each spin alone, along the starting moments and against them, as a mean over the cells with spin, µΩ·cm": [740, 740], "the same for the perfect crystal, which should give zero, µΩ·cm": 312.3, "states at the Fermi level, per eV and atom": 0.35, "the perfect crystal's states there": 0.16, "mean and largest size of an atom's moment, μB": [0.0, 0.01], "each cell's net moment and the sum of its atoms' moments' sizes, μB": [[0.0, 0.0], [0.0, 0.0], [0.0, 0.0]]}, "r²SCAN": {"the residual resistivity, in µΩ·cm": 405, "the same from each cell alone, µΩ·cm": [354, 367, 492], "the same from η of 0.2 to 0.6 eV, µΩ·cm": 391, "the same for each spin alone, along the starting moments and against them, as a mean over the cells with spin, µΩ·cm": [760, 860], "the same for the perfect crystal, which should give zero, µΩ·cm": 372.7, "states at the Fermi level, per eV and atom": 0.31, "the perfect crystal's states there": 0.15, "mean and largest size of an atom's moment, μB": [0.03, 0.76], "each cell's net moment and the sum of its atoms' moments' sizes, μB": [[3.7, 5.8], [4.7, 6.6], [2.0, 3.4]]}, "LDA": {"the residual resistivity, in µΩ·cm": 364, "the same from each cell alone, µΩ·cm": [326, 316, 450], "the same from η of 0.2 to 0.6 eV, µΩ·cm": 357, "the same for each spin alone, along the starting moments and against them, as a mean over the cells with spin, µΩ·cm": [730, 730], "the same for the perfect crystal, which should give zero, µΩ·cm": 291.0, "states at the Fermi level, per eV and atom": 0.35, "the perfect crystal's states there": 0.17, "mean and largest size of an atom's moment, μB": [0.0, 0.0], "each cell's net moment and the sum of its atoms' moments' sizes, μB": [[0.0, 0.0], [0.0, 0.0], [0.0, 0.0]]}}, "the methods' range, as % of their mean": 11, "the resistivity over the number of defects for each 100 of all the sites, µΩ·cm": {"PBEsol": 59, "r²SCAN": 65, "LDA": 58}, "each element's rough share of the states at the Fermi level within the atoms' spheres, in PBEsol, %": {"Co": 90, "Si": 7, "C": 3}, "the relaxed cells, in PBEsol": {"density, g/cm³": 6.61, "the perfect crystal's density, g/cm³": 6.85, "swelling over the perfect crystal with as many sites, % by volume (unsure by 0.5 points or more)": 5.4, "a guest's mean number of host atoms within 1.25 times its distance from the second nearest": {"Si": 2.8, "Co": 3.2}, "the largest principal strain of any cell against the perfect crystal, at equal volumes, % (unsure by up to 2 points)": 3.0, "rms move of the atoms from their sites, Å": 0.21, "shortest and typical distance from an atom of the first element to the nearest of the second, Å": {"C–C": [2.49, 2.82], "C–Co": [1.82, 1.89], "C–Si": [1.79, 1.89], "Co–Co": [2.33, 2.64], "Co–Si": [2.12, 2.29], "Si–Si": [2.45, 2.65]}}, "the first cell": {"vectors, Å": [[-0.052, -8.926, -9.108], [0.069, -8.774, 8.957], [-13.333, 0.013, -0.09]], "atoms, Å": [["C", -6.85, -8.97, 4.1], ["C", -11.24, -4.43, 4.32], ["C", -4.58, -8.08, -2.32], ["C", -8.61, -9.08, 2.16], ["C", -4.51, -12.96, -2.3], ["C", -2.48, -8.87, -0.54], ["C", -4.59, -13.03, 2.28], ["C", -8.8, -10.92, 4.3], ["C", -8.91, -4.48, 2.19], ["C", -4.89, -11.31, 4.54], ["C", -11.15, -6.73, -6.82], ["C", -13.23, -8.76, 6.59], ["Si", -5.01, -9.58, 3.71], ["Si", -6.13, -12.59, 1.06], ["Si", -8.19, -11.75, 2.64], ["Si", -7.35, -10.48, 0.28], ["Si", -5.11, -5.09, -0.81], ["Si", -6.16, -8.25, -3.31], ["Si", -8.2, -7.34, -1.72], ["Si", -7.4, -5.95, -3.94], ["Si", -5.1, -5.07, 3.67], ["Si", -5.72, -8.14, 1.14], ["Si", -8.09, -7.42, 2.97], ["Si", -7.22, -6.06, 0.5], ["Si", -5.17, -14.04, -0.79], ["Si", -5.83, -8.05, 6.14], ["Si", -8.18, -16.17, -1.65], ["Si", -7.3, -5.83, 5.22], ["Si", -5.15, -0.68, -0.62], ["Si", -5.92, -3.67, -3.06], ["Si", -8.17, -2.92, -1.54], ["Si", -7.25, -10.26, 5.37], ["Si", -5.24, -9.6, -5.45], ["Si", -5.92, -3.76, 1.45], ["Si", -8.33, -11.74, -6.14], ["Si", -7.38, -1.54, 0.69], ["Si", -5.21, -9.6, -1.02], ["Si", -6.13, -12.52, -3.28], ["Si", -8.26, -11.77, -1.77], ["Si", -7.47, -10.38, -4.02], ["Si", -5.25, -5.27, -5.2], ["Si", -6.05, -8.21, -7.58], ["Si", -8.26, -7.37, -6.21], ["Si", -7.41, -14.81, 0.5], ["Si", -0.6, -9.52, 3.75], ["Si", -1.41, -12.58, 1.52], ["Si", -3.57, -11.58, 3.07], ["Si", -2.72, -10.3, 0.78], ["Si", -0.65, -5.08, -0.73], ["Si", -1.56, -8.2, -3.18], ["Si", -3.49, -7.18, -1.22], ["Si", -2.95, -5.97, -3.84], ["Si", -0.66, -5.05, 3.79], ["Si", -1.36, -8.09, 1.7], ["Si", -3.68, -7.25, 3.02], ["Si", -2.81, -5.83, 0.8], ["Si", -0.71, -13.94, -0.8], ["Si", -1.52, -7.95, 6.08], ["Si", -3.75, -16.18, -1.64], ["Si", -2.82, -5.87, 5.14], ["Si", -0.78, -0.67, -0.62], ["Si", -1.46, -3.8, -2.92], ["Si", -3.68, -2.9, -1.48], ["Si", -2.74, -10.25, 5.27], ["Si", -0.77, -9.61, -5.3], ["Si", -1.49, -3.69, 1.52], ["Si", -3.74, -2.88, 2.85], ["Si", -2.93, -1.51, 0.7], ["Si", -0.72, -9.57, -0.73], ["Si", -1.56, -12.56, -3.06], ["Si", -3.6, -11.53, -1.43], ["Si", -3.05, -10.48, -4.13], ["Si", -0.73, -5.16, -5.21], ["Si", -1.6, -8.19, -7.54], ["Si", -3.8, -7.36, -6.23], ["Si", -2.86, -14.78, 0.6], ["Si", -9.62, -9.37, 3.72], ["Si", -10.44, -12.55, 1.34], ["Si", -12.59, -11.72, 2.82], ["Si", -11.81, -10.36, 0.53], ["Si", -9.55, -5.14, -0.86], ["Si", -10.46, -8.17, -3.05], ["Si", -12.66, -7.33, -1.63], ["Si", -11.84, -5.98, -3.84], ["Si", -9.55, -5.17, 3.85], ["Si", -10.43, -8.15, 1.36], ["Si", -12.55, -7.26, 2.83], ["Si", -11.79, -5.94, 0.53], ["Si", -9.64, -13.98, -0.89], ["Si", -10.31, -8.11, 5.97], ["Si", -12.72, -16.09, -1.61], ["Si", -11.73, -5.97, 5.3], ["Si", -9.56, -0.7, -0.74], ["Si", -10.44, -3.8, -3.02], ["Si", -12.6, -2.96, -1.62], ["Si", -11.68, -10.42, 5.01], ["Si", -9.69, -9.52, -5.37], ["Si", -10.46, -3.61, 1.42], ["Si", -12.75, -11.76, -6.28], ["Si", -11.84, -1.5, 0.62], ["Si", -9.62, -9.54, -0.95], ["Si", -10.44, -12.61, -3.09], ["Si", -12.68, -11.74, -1.7], ["Si", -11.88, -10.31, -3.91], ["Si", -9.54, -5.13, -5.25], ["Si", -10.54, -8.29, -7.75], ["Si", -12.79, -7.46, -6.2], ["Si", -11.87, -14.8, 0.49], ["Co", -8.33, -12.64, 0.38], ["Co", -6.84, -9.57, 2.3], ["Co", -4.95, -10.43, 1.12], ["Co", -6.02, -11.95, 3.15], ["Co", -8.35, -8.22, -4.03], ["Co", -7.28, -5.09, -1.72], ["Co", -5.15, -5.91, -3.08], ["Co", -5.97, -7.36, -0.98], ["Co", -8.16, -8.29, 0.46], ["Co", -7.24, -5.21, 2.72], ["Co", -5.03, -6.0, 1.52], ["Co", -5.98, -7.21, 3.98], ["Co", -8.17, -8.0, 5.22], ["Co", -7.35, -13.91, -1.75], ["Co", -5.01, -14.75, -3.03], ["Co", -6.0, -16.12, -0.77], ["Co", -8.12, -3.68, -3.81], ["Co", -7.25, -9.39, 7.43], ["Co", -4.93, -10.3, 6.22], ["Co", -6.03, -2.86, -0.67], ["Co", -8.17, -3.9, 0.54], ["Co", -7.43, -9.55, -6.29], ["Co", -5.11, -1.56, 1.55], ["Co", -6.14, -11.8, -5.45], ["Co", -8.29, -12.66, -4.0], ["Co", -7.42, -9.54, -1.84], ["Co", -5.26, -10.46, -3.29], ["Co", -5.96, -11.82, -1.02], ["Co", -8.35, -8.26, -8.46], ["Co", -7.42, -13.95, 2.67], ["Co", -5.11, -14.73, 1.38], ["Co", -6.1, -7.32, -5.38], ["Co", -3.62, -12.62, 0.67], ["Co", -2.78, -9.45, 2.96], ["Co", -0.56, -10.41, 1.6], ["Co", -1.46, -11.66, 3.85], ["Co", -3.91, -8.24, -4.19], ["Co", -2.84, -5.1, -1.6], ["Co", -0.67, -6.09, -2.91], ["Co", -1.42, -7.19, -0.44], ["Co", -3.52, -8.04, 0.86], ["Co", -2.82, -5.0, 2.92], ["Co", -0.57, -5.92, 1.62], ["Co", -1.46, -7.25, 3.9], ["Co", -3.73, -8.13, 5.18], ["Co", -2.89, -13.92, -1.71], ["Co", -0.64, -14.77, -3.03], ["Co", -1.62, -16.05, -0.74], ["Co", -3.63, -3.75, -3.66], ["Co", -2.81, -9.38, 7.42], ["Co", -0.46, -10.43, 6.02], ["Co", -1.53, -2.85, -0.65], ["Co", -3.76, -3.78, 0.62], ["Co", -2.92, -9.55, -6.26], ["Co", -0.73, -10.45, -7.52], ["Co", -1.61, -11.76, -5.3], ["Co", -3.84, -12.69, -4.09], ["Co", -3.19, -9.48, -2.21], ["Co", -0.75, -10.4, -2.92], ["Co", -1.5, -11.77, -0.67], ["Co", -3.87, -8.24, -8.41], ["Co", -2.83, -13.87, 2.82], ["Co", -0.66, -14.81, 1.55], ["Co", -1.66, -7.27, -5.28], ["Co", -12.65, -12.65, 0.51], ["Co", -11.69, -9.49, 2.77], ["Co", -9.56, -10.43, 1.22], ["Co", -10.41, -11.79, 3.64], ["Co", -12.74, -8.21, -4.03], ["Co", -11.74, -5.1, -1.69], ["Co", -9.53, -5.98, -3.02], ["Co", -10.45, -7.3, -0.8], ["Co", -12.65, -8.22, 0.56], ["Co", -11.78, -5.01, 2.62], ["Co", -9.39, -6.1, 1.39], ["Co", -10.42, -7.24, 3.75], ["Co", -12.52, -8.19, 4.97], ["Co", -11.79, -13.92, -1.74], ["Co", -9.52, -14.88, -2.99], ["Co", -10.53, -16.15, -0.89], ["Co", -12.68, -3.84, -3.94], ["Co", -11.65, -9.5, 7.26], ["Co", -9.53, -10.4, 6.07], ["Co", -10.44, -2.86, -0.7], ["Co", -12.67, -3.75, 0.55], ["Co", -11.85, -9.55, -6.27], ["Co", -9.63, -10.43, -7.55], ["Co", -10.66, -11.63, -5.3], ["Co", -12.77, -12.49, -3.99], ["Co", -11.82, -9.47, -1.73], ["Co", -9.61, -10.44, -3.1], ["Co", -10.54, -11.7, -0.85], ["Co", -12.82, -8.31, -8.52], ["Co", -11.7, -13.87, 2.83], ["Co", -9.55, -14.76, 1.37], ["Co", -10.47, -7.25, -5.17]]}, "notes_on_the_results": {"doubts": ["Above about 300 µΩ·cm, localisation and the functionals' too small gaps matter, so the true value may be far higher.", "The perfect crystal should give zero, but gives 310 µΩ·cm in PBEsol, 370 µΩ·cm in r²SCAN and 290 µΩ·cm in LDA, as the fit can take low transitions between a crystal's own bands for scattering. But these cells' spectrum in PBEsol is flat on average up to 0.3 eV, and each method's value is within 10% of what its lowest 0.05 eV gives with no fit, so the fit probably doesn't err so here.", "The perfect crystal has few or slow carriers, which so few k-points sample poorly, so with few or weak defects the value may be off severalfold.", "A cell changed its shape by 3%, which a film's surroundings might not allow.", "A relaxation stopped early, with forces of up to 0.46 eV/Å and pressures of up to 0.5 GPa."]}, "run_times": ["relaxations with the learned potential PET-MAD, and not DFT, 5 runs (57 to 204 atoms): 34 to 242 s each on 4 vCPUs (AMD EPYC).", "PBEsol test for moments, in VASP, 4 runs (192 to 204 atoms): 1,485 to 2,195 s each on 32 vCPUs (AMD EPYC).", "PBEsol relaxation, in VASP, 13 runs (192 to 204 atoms): 610 to 8,937 s each on 32 vCPUs (AMD EPYC, Intel Xeon).", "r²SCAN single point with optical matrix elements, in VASP, 6 runs (192 to 204 atoms): 1,441 to 11,386 s each on 32 vCPUs (AMD EPYC, Intel Xeon).", "PBEsol single point with optical matrix elements, in VASP, 6 runs (192 to 204 atoms): 1,118 to 7,282 s each on 32 vCPUs (AMD EPYC, Intel Xeon).", "LDA single point with optical matrix elements, in VASP, 6 runs (192 to 204 atoms): 1,135 to 7,146 s each on 32 vCPUs (AMD EPYC, Intel Xeon)."]}